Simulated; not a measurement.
{"formula": "Ca3MgS4", "space_group": "P4/mmm", "property": "lattice thermal conductivity", "of": {"temperature_K": 600}, "method": {"name": "the phonons' Boltzmann equation with three-phonon, four-phonon and isotope scattering, and wave-like tunnelling between branches, on forces from r²SCAN", "program": "The DFT code, phono3py 4.13 and FourPhonon 1.3, with our own scripts for the force constants", "known_error": "In our tests near 300 K, some in PBEsol, crystals that were too anharmonic for this method or had imaginary modes came out at 0.3 to 4 times the measured value."}, "notes": ["Ca and Mg are ordered here on sites with like surroundings, over which a real sample may mix them at random. The conductivity is the ordered model's. Scattering by disorder is left out, so the disordered alloy's may be several times lower, above all where it mixes unlike masses.", "An element's sites are numbered in the order in which the structure lists them.", "Wavevectors q are in the reciprocal axes of the conventional cell.", "The remaining notes are on the crystal's structure and ground state.", "The gap in r²SCAN is typically 20 to 30% too narrow, by our tests."], "caution": "Some of these results are doubtful; see the notes after them.", "structure": {"cell": {"a": 3.965, "c": 11.123}, "sites": [["Ca", "1a", 0, 0, 0], ["Ca", "2h", 0.5, 0.5, 0.2559], ["Mg", "1b", 0, 0, 0.5], ["S", "1c", 0.5, 0.5, 0], ["S", "1d", 0.5, 0.5, 0.5], ["S", "2g", 0, 0, 0.2608]], "relaxed_in": "r²SCAN", "starting_structure": "a calculated one from the Alexandria database"}, "values": {"conductivity_W_per_m_K": null}, "ground_state": {"method": "r²SCAN", "program": "dft", "energy_above_hull_meV_per_atom": 42, "magnetic_order": "none"}, "notes_on_the_results": {"notes": ["The conductivity isn't settled, since at 600 K the calculated widths of its phonons are on average 28.5% of their frequencies, counting none as over 100%, and we trust this perturbation theory only up to 8%. The fitted force constants give no imaginary phonon.", "The solution itself came to 1.15 W/(m K), as a mean over directions. That and the figures below may be far off, and count as no values. In our tests, crystals that were too anharmonic mostly came out at 0.4 to 0.9 times their measured conductivities, but CuI at 4 times. The force constants were fitted to the forces in 90 randomly displaced supercells, with Born charges found by perturbation theory with r²SCAN.", "By direction, the solution came to 1.25 W/(m K) in the plane of a and b, and 0.95 along c.", "The heat capacity is 1.85 MJ/(m³ K). In displacements as large as classical thermal motion's, the cubic forces are 24% of the harmonic ones. The strongest bonds set that figure, which says little of a loosely held atom. Over all the modes, most of which carry little heat, the phonons' widths are on average 28.5% of their frequencies. Four-phonon collisions make 47% of the scattering of those that carry the heat.", "Half of the heat is carried by phonons below 166 cm⁻¹, and nine tenths below 281, in a spectrum that reaches 388. Half is carried by free paths of over 1.3 nm, in modes that hold 6.5% of the heat capacity. Half is carried by phonons that are faster than 2.8 km/s, and half by those that live longer than 0.57 ps. These medians follow whichever modes still carry the heat, so more scattering can raise them.", "By frequency, in steps of 50 cm⁻¹ from zero, the shares of the heat are 14, 9, 20, 20, 15, 15 and 6%, with 1% above 350. By branch, counted from the lowest at each wavevector, the first 6 carry 11, 5, 6, 6, 7 and 3%, and the other 18 together 61%.", "These are the 8 modes with the largest shares of the heat on this mesh of 1,445 wavevectors, each with its number of equivalent wavevectors, its frequency, speed and lifetime, and their joint share: branch 1 at q = (1/17, 0, 0), ×4, 19 cm⁻¹, 3.9 km/s, 14 ps, 3.2%; branch 1 at q = (2/17, 1/17, 0), ×8, 42 cm⁻¹, 3.6 km/s, 8.7 ps, 2.6%; branch 1 at q = (1/17, 1/17, 0), ×4, 26 cm⁻¹, 3.7 km/s, 13 ps, 2.5%; branch 2 at q = (1/17, 1/17, 0), ×4, 27 cm⁻¹, 3.7 km/s, 11 ps, 2.1%; branch 1 at q = (1/17, 1/17, 1/5), ×8, 35 cm⁻¹, 3.8 km/s, 2.3 ps, 0.9%; branch 2 at q = (1/17, 0, 0), ×4, 23 cm⁻¹, 4.5 km/s, 2.7 ps, 0.9%; branch 12 at q = (4/17, 1/17, 2/5), ×16, 175 cm⁻¹, 4.4 km/s, 1.1 ps, 0.9%; branch 12 at q = (4/17, 2/17, 2/5), ×16, 181 cm⁻¹, 4.1 km/s, 1.1 ps, 0.8%. The modes nearest Γ also stand for the longer waves that the mesh misses, so their shares, and those of the lowest frequencies, depend on the mesh. The four-phonon rates are sampled at random, so the lifetime and share of a mode that is scattered mostly that way can be far off.", "It would be 146% higher without four-phonon scattering, 1% higher with one isotope of each element, and the same by relaxation times. The rise without four-phonon scattering is more than those collisions' share suggests, partly since it rests on modes with little other scattering, which are sampled coarsely. Tunnelling between modes gives 39% of it, or 0.45 W/(m K), which is left out of the shares of the heat above. Our own correction for the longest sound waves, which phono3py's mesh samples poorly, gives 2% of the conductivity. In grains of 100 nm, whose walls scatter every phonon, it is 1.11 W/(m K), or 97% as much. That includes 0.45 W/(m K) of tunnelling, which was calculated again with the walls' scattering added to the modes' widths. Of the heat in those grains, tunnelling aside, half is carried below 172 cm⁻¹ and nine tenths below 283, and the lowest three branches carry 19%. With tunnelling, the conductivity within such a grain is 1.20 W/(m K) along a, 1.20 along b and 0.94 along c. Tunnelling isn't calculated again for the mean values without four-phonon scattering and with one isotope of each element, but is held at 0.45 W/(m K).", "By the fitted force constants, the lowest optical mode at Γ is 50 cm⁻¹, moving the atoms mostly perpendicular to c, with 75% of its kinetic energy on Mg and 24% on S (23% on S2); and the lowest mode of the waves that double the cell, at Z, is 46 cm⁻¹, moving the atoms mostly perpendicular to c, with 86% of its kinetic energy on Mg and 12% on S (11% on S2). A mode can be low because its atoms are heavy, so these shares needn't show which atom is held most loosely.", "At 600 K its phonons are strongly damped. Heat then also shifts their frequencies, which is left out, and can change the value by a third or more.", "A separate calculation of its harmonic spectrum, by frozen waves, found no imaginary mode at its own wavevectors."]}, "run_times": {"this_property": ["Drawing of randomly displaced supercells: 1 s on 4 vCPUs (AMD EPYC).", "r²SCAN single point, 52 runs: from 5 s (40 atoms, 2×2×2 k-mesh) to 16 s (40 atoms, 18 k-points) on 16 vCPUs (AMD EPYC), summing to 7.5 min.", "r²SCAN single point, 42 runs: from 7 s (24 atoms, 12 k-points) to 19 s (32 atoms, 12 k-points) on 4 vCPUs (AMD EPYC), summing to 8.7 min.", "r²SCAN DFPT permittivity and Born charges with their ground state (8 atoms, 100 k-points, further k-points of its own for the field's response): 11 s on 16 vCPUs (AMD EPYC).", "phono3py and FourPhonon, phonon Boltzmann transport with three-phonon scattering and randomly sampled four-phonon processes, after a fit of force constants to given forces (8 atoms, 1,445 three-phonon q-points): 4.6 min on 16 vCPUs (AMD EPYC).", "Together these used 3.9 vCPU-hours."]}}